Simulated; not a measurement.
{"material": "amorphous Ge₃₁Te₅₀S₁₉", "family": "selector and phase-change alloys", "design": {"base": "Te", "second": "Ge", "second_percent": 31, "third": "S", "third_percent": 19, "fourth": null, "fourth_percent": 0}, "nominal_atomic_percent": {"Ge": 31.0, "S": 19.0, "Te": 50.0}, "method": "One cell of this glass, which learned potentials quenched from the melt and DFT then relaxed. One cell's values scatter about the glass's. The melts were cooled under a load, which was chosen to bring six trial glasses near their measured densities. So fast a quench leaves more disorder than a real glass has, and the composition may really crystallise or unmix. VASP then calculated the cells in r²SCAN+rVV10 at one k-point, without spin. A cell counts as relaxed if no force is over 0.15 eV/Å. A learned potential proposes how the ions follow a strain or a field, and directions in which it slides are pinned. That can leave one cell's modulus a fifth too high. The moduli are Voigt's averages, an upper bound. Neighbours are counted within 0.4 Å of the sum of their covalent radii but not across four-membered rings, and their means are over the atoms. The mean bond length averages each kind of bond's median. The formation energy is from the elements' crystals and molecules, whose runs had their own cutoff and k-meshes, with no correction. The electrons' responses are plain r²SCAN's. The spectrum is of independent electrons on a finer mesh, with the empty bands raised by HSE06's shift. Tauc's line is fitted where α is 100,000 to 400,000 per cm. The index is at 1550 nm, from that spectrum alone. The index leaves out the defects' absorption, below the Tauc gap or under 0.25 eV in r²SCAN. A nearly gapless cell's index can be a fifth from the others'.", "check_against_measurements": {"summary": "Against measurements on chalcogenide films and glasses, this method's mean error, and its root-mean-square error in a change, were: density 3% low and 4% (32 cases, and 1 with no value); Young's modulus 14% low and 20% (32 cases); index 7% high and 11% (18 cases); dielectric constant κ 4% high and 24% (8 cases, and 2 with no value); Tauc gap 22% low and 29% (27 cases). Over amorphous materials of all sorts, they were 1% high and 2% for 50 bond lengths, and 1% high and 13% for 53 coordination numbers. Between like materials the Tauc gap did no better than predicting no change. There were too few cases to judge dielectric constant κ. No formation energy or thermal conductivity was compared.", "properties": {"density": {"bar": "met", "least_change_taken_as_resolved": "10%"}, "Young's modulus": {"bar": "missed, with an error in a change of 20%, against a bar of 13% and 44% for predicting no change", "least_change_taken_as_resolved": "22%"}, "refractive index": {"bar": "missed, with an error in a change of 11%, against a bar of 3.5% and 22% for predicting no change", "least_change_taken_as_resolved": "13%"}, "mean bond length": {"bar": "missed, with an error in a change of 2.7% among films, against a bar of 2% and 22% for predicting no change", "least_change_taken_as_resolved": "4%"}, "mean coordination number": {"bar": "missed, with an error in a change of 13% (15% among films), against a bar of 10% and 69% for predicting no change", "least_change_taken_as_resolved": "17%"}}, "failed": {"Tauc gap, between like materials": "an error in a change of 29%, against a bar of 9% and 24% for predicting no change"}}, "atoms_in_the_cell": {"Ge": 31, "S": 19, "Te": 50}, "density_g_per_cm3": 4.8, "youngs_modulus_gpa": 18.077, "mean_coordination": 2.62, "mean_bond_length_angstrom": 2.541, "formation_energy_ev_per_atom": -0.031, "bulk_modulus_gpa": 14.185, "shear_modulus_gpa": 7.02, "failures": [], "structure_from_the_learned_potential": {"cubic_cell_side_angstrom": 14.653, "positions_angstrom": {"Ge": [[7.942, 4.194, 13.16], [12.604, 5.041, 12.553], [13.078, 5.988, 6.275], [12.505, 0.231, 6.69], [8.466, 4.202, 7.303], [10.605, 6.742, 2.952], [5.741, 3.724, 1.744], [3.131, 10.351, 1.405], [3.148, 5.721, 7.692], [12.282, 13.157, 10.135], [6.259, 7.85, 3.472], [6.935, 1.584, 1.137], [10.119, 9.99, 2.929], [12.842, 11.385, 13.522], [1.025, 2.717, 11.395], [12.136, 14.493, 14.492], [3.309, 9.528, 9.712], [6.938, 10.14, 1.192], [6.239, 7.24, 8.701], [1.479, 13.345, 7.914], [13.907, 5.221, 2.637], [4.993, 13.733, 8.286], [3.797, 0.994, 2.079], [13.477, 2.471, 1.581], [6.017, 3.937, 10.085], [1.886, 10.303, 12.625], [0.168, 5.985, 9.91], [10.291, 11.813, 6.312], [3.928, 0.871, 10.489], [0.614, 7.565, 4.704], [12.699, 11.134, 8.707]], "S": [[13.432, 13.074, 12.103], [3.559, 3.229, 1.975], [4.996, 2.548, 11.532], [13.115, 4.535, 0.666], [3.218, 8.672, 11.951], [12.114, 5.336, 4.043], [10.558, 13.872, 7.19], [13.384, 8.198, 5.668], [5.047, 13.606, 10.582], [8.708, 11.363, 1.86], [7.333, 7.987, 1.365], [12.736, 12.485, 0.812], [1.934, 0.638, 11.453], [5.039, 5.975, 10.207], [3.777, 1.05, 8.272], [8.097, 4.154, 10.901], [0.254, 7.168, 2.477], [0.13, 3.264, 3.245], [10.798, 10.287, 7.888]], "Te": [[9.467, 4.803, 1.657], [6.125, 3.138, 7.64], [3.812, 6.72, 2.76], [7.663, 11.76, 6.112], [3.781, 11.843, 7.102], [11.459, 1.062, 2.286], [8.812, 1.891, 14.047], [7.304, 14.315, 7.233], [13.214, 2.41, 12.191], [1.533, 14.408, 2.121], [11.736, 2.708, 6.274], [9.378, 8.199, 4.73], [14.499, 9.428, 14.046], [0.54, 6.214, 12.532], [7.628, 0.046, 3.099], [1.529, 0.648, 5.988], [3.512, 7.98, 0.348], [10.439, 10.44, 13.031], [5.06, 0.303, 14.568], [1.377, 11.379, 10.35], [2.35, 9.483, 5.016], [13.98, 14.591, 4.519], [6.775, 9.54, 9.829], [14.374, 11.575, 6.83], [10.225, 2.754, 8.582], [7.387, 8.48, 12.322], [4.83, 7.621, 6.574], [11.526, 8.503, 1.307], [6.156, 10.714, 13.432], [5.158, 0.451, 4.285], [1.212, 5.23, 5.646], [8.701, 6.652, 8.114], [2.951, 12.106, 14.137], [2.473, 4.307, 12.852], [9.77, 13.812, 10.511], [12.182, 5.705, 9.771], [11.653, 11.725, 4.09], [5.732, 5.108, 14.188], [9.75, 5.965, 13.787], [6.337, 5.0, 4.001], [13.665, 0.417, 9.022], [0.937, 3.658, 8.972], [8.818, 3.685, 4.77], [11.122, 8.111, 10.923], [5.168, 10.977, 2.91], [1.517, 7.725, 8.504], [1.031, 10.697, 2.924], [9.548, 13.105, 13.147], [0.282, 1.033, 14.605], [13.564, 9.507, 10.521]]}}, "structure_relaxed_by_dft": {"cubic_cell_side_angstrom": 14.731, "positions_angstrom": {"Ge": [[7.944, 4.291, 13.33], [12.26, 4.932, 12.033], [13.425, 5.677, 6.434], [12.739, 14.685, 6.606], [8.628, 4.175, 7.276], [10.632, 6.807, 3.113], [5.652, 3.656, 1.791], [3.184, 10.145, 1.482], [3.38, 5.696, 7.766], [12.339, 13.28, 10.19], [6.238, 7.806, 3.56], [6.886, 1.574, 1.154], [10.086, 10.1, 2.89], [12.923, 11.57, 13.581], [1.028, 2.818, 11.403], [12.155, 14.69, 14.526], [3.504, 9.522, 10.012], [6.904, 10.009, 1.146], [6.402, 7.4, 8.717], [1.435, 13.544, 8.011], [13.895, 5.338, 2.775], [5.033, 13.907, 8.377], [3.683, 0.902, 2.005], [13.46, 2.651, 1.621], [6.155, 4.052, 10.175], [1.921, 10.36, 12.767], [0.177, 6.08, 9.733], [10.303, 11.828, 6.413], [3.985, 1.073, 10.527], [0.661, 7.601, 4.933], [12.817, 11.272, 8.774]], "S": [[13.522, 13.251, 12.145], [3.457, 3.141, 2.065], [4.844, 2.866, 11.568], [13.19, 4.75, 0.744], [2.951, 8.512, 12.123], [12.089, 5.361, 4.2], [10.699, 13.848, 7.282], [13.55, 7.96, 6.125], [5.206, 13.952, 10.672], [8.67, 11.333, 1.674], [7.328, 7.878, 1.451], [12.759, 12.698, 0.788], [2.016, 0.786, 11.552], [5.212, 6.115, 10.197], [3.786, 1.132, 8.302], [8.201, 4.248, 11.081], [0.153, 7.309, 2.71], [0.035, 3.357, 3.34], [10.979, 10.287, 7.925]], "Te": [[9.526, 4.824, 1.804], [6.308, 3.106, 7.768], [3.745, 6.634, 2.924], [7.654, 11.763, 6.283], [3.764, 11.965, 7.317], [11.479, 1.168, 2.284], [8.813, 1.982, 14.211], [7.323, 14.407, 7.226], [13.261, 2.426, 12.108], [1.399, 14.364, 1.831], [11.804, 2.447, 6.013], [9.346, 8.404, 4.759], [14.648, 9.706, 14.302], [14.703, 6.289, 12.398], [7.486, 14.67, 3.058], [1.582, 0.682, 5.983], [3.374, 7.744, 0.436], [10.598, 10.428, 13.068], [5.002, 0.378, 14.561], [1.74, 11.593, 10.515], [2.28, 9.657, 5.148], [14.241, 14.706, 4.324], [7.044, 9.622, 9.923], [14.345, 11.876, 6.811], [10.548, 2.804, 8.423], [7.906, 8.371, 12.28], [4.922, 7.756, 6.621], [11.574, 8.532, 1.411], [6.038, 10.302, 13.423], [4.981, 0.269, 4.225], [1.527, 5.229, 5.612], [8.817, 6.644, 8.085], [3.452, 11.892, 14.279], [2.081, 4.64, 12.955], [9.768, 13.704, 10.502], [12.256, 5.904, 9.323], [11.506, 11.92, 4.092], [5.712, 5.124, 14.355], [9.766, 6.056, 14.017], [6.253, 4.902, 4.055], [13.547, 0.579, 9.038], [1.041, 3.696, 8.953], [8.752, 3.531, 4.73], [11.429, 8.225, 10.897], [5.208, 10.747, 3.012], [1.809, 7.776, 8.547], [1.074, 10.726, 2.907], [9.523, 13.019, 13.147], [0.164, 1.266, 14.63], [13.831, 9.634, 10.542]]}}, "run_times": ["melt and quench on a learned NEP in LAMMPS, and an anneal on PET-MAD-S 1.6, 6 runs (100 atoms): 714 to 814 s each on 4 vCPUs (Intel Xeon).", "r²SCAN+rVV10 relaxation in VASP, 6 runs (100 atoms): 909 to 1,408 s each on 16 vCPUs (AMD EPYC, Intel Xeon).", "r²SCAN response to a field in VASP, with no result: 191 s on 16 vCPUs (AMD EPYC).", "r²SCAN+rVV10 elastic constants in VASP, 6 runs (100 atoms): 801 to 1,796 s each on 16 vCPUs (AMD EPYC, Intel Xeon).", "HSE06 levels in VASP, 4 runs (100 atoms): 251 to 307 s each on 16 vCPUs (AMD EPYC).", "r²SCAN optical spectrum in VASP, 4 runs (100 atoms): 714 to 1,005 s each on 16 vCPUs (AMD EPYC, Intel Xeon).", "r²SCAN response to a field in VASP, 3 runs (100 atoms): 1,523 to 4,382 s each on 16 vCPUs (AMD EPYC, Intel Xeon).", "r²SCAN+rVV10 force constants in VASP, 3 runs (100 atoms): 652 to 873 s each on 16 vCPUs (AMD EPYC, Intel Xeon)."]}